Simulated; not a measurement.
{"material": "amorphous Zr₅₀Hf₃₅Al₁₅ oxynitride with 16% N", "family": "amorphous high-κ oxides", "design": {"base": "Zr", "second": "Al", "second_percent": 15, "third": "Hf", "third_percent": 35, "fourth": null, "fourth_percent": 0, "nitrogen": 16}, "nominal_atomic_percent": {"Al": 5.39, "Hf": 12.58, "N": 10.25, "O": 53.81, "Zr": 17.97}, "method": "One cell of this glass, which learned potentials quenched from the melt and DFT then relaxed. One cell's values scatter about the glass's. Springs kept the hot anions from pairing. So fast a quench leaves more disorder than a real glass has, and the composition may really crystallise or unmix. VASP then calculated the cells in r²SCAN+rVV10 at one k-point, without spin. A cell counts as relaxed if no force is over 0.15 eV/Å. A learned potential proposes how the ions follow a strain or a field, and directions in which it slides are pinned. That can leave one cell's modulus a fifth too high. The moduli are Voigt's averages, an upper bound. Neighbours are counted within 1.32 times the cation's usual distance to its three nearest anions, and their means are over the cations. The mean bond length averages each kind of bond's median. The formation energy is from the elements' crystals and molecules, whose runs had their own cutoff and k-meshes, with no correction. The electrons' responses are plain r²SCAN's. The spectrum is of independent electrons on a finer mesh, with the empty bands raised by HSE06's shift. Tauc's line is fitted where α is 30,000 to 200,000 per cm, and no gap is given where it ends well below the cells' lowest transitions. The index is at 633 nm, from ε∞ in a finite field, with that spectrum's dispersion.", "check_against_measurements": {"summary": "Against measurements on dense films and bulk glasses of oxides and oxynitrides, this method's mean error, and its root-mean-square error in a change, were: density 1% low and 5% (45 cases); Young's modulus 18% low and 21% (29 cases); index 1% high and 3% (34 cases); dielectric constant κ 3% low and 37% (76 cases); Tauc gap 13% low and 23% (31 cases, and 1 with no value). Over amorphous materials of all sorts, they were 1% high and 2% for 50 bond lengths, and 1% high and 13% for 53 coordination numbers. No formation energy or thermal conductivity was compared.", "properties": {"density": {"bar": "met", "least_change_taken_as_resolved": "12%"}, "Young's modulus": {"bar": "missed, with an error in a change of 21% (23% among films), against a bar of 11% and 64% for predicting no change", "least_change_taken_as_resolved": "26%"}, "refractive index": {"bar": "missed, with an error in a change of 4.1% among films, against a bar of 3.5% and 19% for predicting no change", "least_change_taken_as_resolved": "7%"}, "dielectric constant κ": {"bar": "missed, with an error in a change of 37% (45% among films), against a bar of 15% and 90% for predicting no change", "least_change_taken_as_resolved": "57%"}, "Tauc gap": {"bar": "missed, with an error in a change of 23%, against a bar of 9% and 39% for predicting no change", "least_change_taken_as_resolved": "26%"}, "mean bond length": {"bar": "missed, with an error in a change of 2.7% among films, against a bar of 2% and 22% for predicting no change", "least_change_taken_as_resolved": "4%"}, "mean coordination number": {"bar": "missed, with an error in a change of 13% (15% among films), against a bar of 10% and 69% for predicting no change", "least_change_taken_as_resolved": "17%"}}}, "known_limit": "In the comparison with measurements, five of nine films with much La or Zr had a calculated κ of 1.6 to 1.8 times the measured one, though two of LaLuO₃ had a third too little. So a rise in κ that comes from adding either may not be real.", "atoms_in_the_cell": {"Al": 4, "Hf": 13, "N": 10, "O": 53, "Zr": 18}, "density_g_per_cm3": 7.216, "youngs_modulus_gpa": 171.88, "mean_coordination": 6.343, "mean_bond_length_angstrom": 2.123, "formation_energy_ev_per_atom": -3.308, "bulk_modulus_gpa": 146.313, "shear_modulus_gpa": 65.894, "failures": [], "structure_from_the_learned_potential": {"cubic_cell_side_angstrom": 10.53, "positions_angstrom": {"Al": [[0.252, 9.936, 9.61], [2.377, 1.906, 8.951], [6.083, 5.196, 4.222], [10.016, 8.231, 3.892]], "Hf": [[7.888, 3.02, 6.417], [9.804, 4.172, 4.254], [8.791, 1.718, 9.453], [1.884, 1.771, 6.11], [4.163, 9.925, 6.698], [4.838, 2.118, 4.575], [9.62, 1.129, 4.173], [0.231, 4.635, 7.557], [2.674, 4.833, 4.305], [2.07, 10.015, 3.774], [5.469, 1.644, 9.3], [7.028, 9.173, 8.904], [0.893, 1.487, 1.425]], "N": [[10.249, 7.648, 5.686], [3.557, 2.854, 9.934], [7.971, 8.903, 7.071], [8.305, 2.782, 4.302], [5.489, 1.383, 2.788], [8.642, 3.3, 0.323], [0.785, 0.139, 5.409], [5.232, 10.157, 8.524], [9.252, 4.741, 6.087], [3.704, 9.047, 2.775]], "O": [[4.065, 5.427, 8.652], [0.469, 2.702, 5.072], [0.313, 4.591, 9.7], [1.618, 3.371, 0.978], [1.444, 8.705, 10.492], [9.137, 5.352, 2.735], [2.603, 1.126, 2.412], [6.818, 4.668, 7.724], [3.957, 3.602, 3.183], [8.159, 0.657, 2.507], [1.494, 6.238, 8.446], [6.757, 4.41, 2.762], [1.094, 8.272, 3.131], [3.121, 6.535, 3.367], [0.505, 8.69, 8.089], [4.099, 8.215, 0.283], [6.388, 7.336, 8.783], [8.914, 7.987, 2.481], [0.302, 0.098, 2.78], [8.586, 0.977, 6.067], [9.301, 8.77, 9.988], [1.51, 2.995, 7.846], [4.395, 0.456, 0.359], [1.018, 6.276, 0.878], [3.363, 0.693, 5.069], [6.798, 8.637, 0.89], [7.432, 0.311, 10.196], [5.974, 2.645, 0.526], [3.196, 8.509, 7.942], [9.004, 9.625, 4.525], [3.291, 3.265, 5.61], [9.938, 0.515, 0.348], [10.069, 0.519, 8.356], [2.758, 0.672, 7.731], [6.555, 5.524, 0.271], [5.743, 6.617, 2.92], [6.255, 9.162, 3.631], [7.286, 6.349, 4.919], [5.758, 0.752, 5.819], [7.187, 1.961, 8.246], [4.774, 2.623, 7.654], [3.519, 5.747, 0.721], [1.029, 4.72, 3.242], [2.877, 8.591, 5.385], [9.296, 6.146, 8.293], [8.998, 6.103, 0.309], [9.21, 3.32, 8.14], [6.071, 3.648, 5.366], [4.595, 5.708, 5.252], [1.654, 5.501, 6.042], [5.459, 8.596, 5.958], [1.713, 0.656, 10.04], [10.074, 2.644, 2.45]], "Zr": [[8.06, 4.813, 9.485], [7.078, 9.844, 5.378], [9.888, 9.795, 6.666], [0.036, 7.074, 9.769], [8.482, 6.76, 6.418], [2.522, 7.466, 1.711], [7.541, 6.376, 1.981], [4.887, 4.431, 7.038], [4.671, 7.775, 4.219], [5.058, 6.559, 10.013], [5.338, 9.929, 1.944], [2.46, 4.667, 9.968], [8.566, 9.643, 1.282], [4.082, 2.436, 1.487], [10.373, 4.524, 1.276], [1.667, 7.505, 6.727], [3.281, 9.636, 9.64], [7.451, 2.618, 2.12]]}}, "structure_relaxed_by_dft": {"cubic_cell_side_angstrom": 10.519, "positions_angstrom": {"Al": [[0.257, 9.917, 9.597], [2.374, 1.904, 8.969], [6.052, 5.178, 4.2], [9.998, 8.206, 3.898]], "Hf": [[7.867, 3.024, 6.408], [9.805, 4.182, 4.249], [8.793, 1.718, 9.437], [1.881, 1.776, 6.131], [4.156, 9.911, 6.69], [4.818, 2.116, 4.584], [9.627, 1.13, 4.181], [0.221, 4.633, 7.536], [2.671, 4.825, 4.291], [2.073, 10.012, 3.775], [5.472, 1.648, 9.298], [7.027, 9.145, 8.922], [0.889, 1.479, 1.429]], "N": [[10.218, 7.627, 5.703], [3.582, 2.846, 9.922], [7.953, 8.894, 7.069], [8.302, 2.789, 4.298], [5.498, 1.397, 2.788], [8.638, 3.296, 0.322], [0.797, 0.137, 5.419], [5.226, 10.122, 8.531], [9.226, 4.735, 6.086], [3.698, 9.049, 2.767]], "O": [[4.068, 5.416, 8.64], [0.471, 2.711, 5.087], [0.29, 4.637, 9.682], [1.597, 3.344, 0.917], [1.429, 8.693, 10.489], [9.141, 5.36, 2.729], [2.607, 1.147, 2.421], [6.829, 4.678, 7.676], [3.972, 3.619, 3.189], [8.156, 0.642, 2.513], [1.501, 6.233, 8.424], [6.771, 4.412, 2.758], [1.086, 8.269, 3.135], [3.094, 6.53, 3.361], [0.515, 8.692, 8.087], [4.085, 8.197, 0.29], [6.442, 7.279, 8.784], [8.892, 7.983, 2.49], [0.308, 0.098, 2.787], [8.574, 0.973, 6.053], [9.284, 8.763, 9.965], [1.515, 3.009, 7.873], [4.399, 0.461, 0.354], [1.011, 6.266, 0.884], [3.349, 0.702, 5.079], [6.797, 8.62, 0.855], [7.425, 0.316, 10.184], [5.983, 2.641, 0.528], [3.193, 8.498, 7.934], [9.009, 9.608, 4.537], [3.283, 3.269, 5.618], [9.929, 0.511, 0.349], [10.076, 0.526, 8.345], [2.777, 0.689, 7.742], [6.531, 5.501, 0.277], [5.719, 6.604, 2.897], [6.258, 9.136, 3.616], [7.248, 6.336, 4.915], [5.755, 0.759, 5.81], [7.183, 1.969, 8.24], [4.795, 2.634, 7.639], [3.513, 5.722, 0.707], [1.045, 4.674, 3.206], [2.877, 8.593, 5.377], [9.286, 6.134, 8.275], [8.969, 6.108, 0.302], [9.21, 3.308, 8.135], [6.058, 3.643, 5.342], [4.576, 5.702, 5.228], [1.638, 5.492, 6.019], [5.454, 8.595, 5.946], [1.714, 0.643, 10.042], [10.061, 2.634, 2.451]], "Zr": [[8.034, 4.818, 9.47], [7.077, 9.84, 5.371], [9.874, 9.783, 6.665], [0.037, 7.054, 9.756], [8.422, 6.748, 6.435], [2.502, 7.463, 1.709], [7.529, 6.366, 1.973], [4.878, 4.438, 7.02], [4.666, 7.76, 4.209], [5.053, 6.555, 10.008], [5.347, 9.941, 1.959], [2.455, 4.67, 9.929], [8.564, 9.63, 1.282], [4.083, 2.458, 1.479], [10.354, 4.511, 1.264], [1.667, 7.497, 6.709], [3.294, 9.625, 9.639], [7.454, 2.608, 2.131]]}}, "run_times": ["melt and quench on the learned potential PET-MAD-S 1.6 (with VASP's single points, to correct its pressure), 6 runs (98 to 103 atoms): 5,495 to 7,495 s each on 4 vCPUs (AMD EPYC, Intel Xeon).", "r²SCAN+rVV10 relaxation in VASP, 6 runs (98 to 103 atoms): 269 to 855 s each on 16 vCPUs (AMD EPYC, Intel Xeon).", "r²SCAN response to a field in VASP, 4 runs (100 to 103 atoms): 1,135 to 2,203 s each on 16 vCPUs (AMD EPYC, Intel Xeon).", "r²SCAN+rVV10 force constants in VASP, 4 runs (100 to 103 atoms): 586 to 879 s each on 16 vCPUs (AMD EPYC).", "r²SCAN+rVV10 elastic constants in VASP, 6 runs (98 to 103 atoms): 879 to 1,392 s each on 16 vCPUs (AMD EPYC, Intel Xeon).", "HSE06 levels in VASP, 4 runs (100 to 103 atoms): 196 to 322 s each on 16 vCPUs (AMD EPYC, Intel Xeon).", "r²SCAN optical spectrum in VASP, 4 runs (100 to 103 atoms): 605 to 1,162 s each on 16 vCPUs (AMD EPYC)."]}